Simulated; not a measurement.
{"formula": "Cm2BrCl5", "space_group": "Pm", "property": "electric field gradients and quadrupole couplings", "method": {"name": "r²SCAN+rVV10", "program": "dft", "known_error": "In our tests on 74 crystals, none a known magnet or with a U, 83 quadrupole couplings lay typically 10% from the measured ones, but small ones can be far off, and in four salts with nearly degenerate d orbitals Fe's Mössbauer splittings were mostly 1.6 to 3 times too large."}, "notes": ["The gradients are for atoms at rest. Vzz is the tensor's principal value of largest size. A coupling is the size of eQVzz/h, for the isotope's tabulated quadrupole moment Q (Stone, IAEA, INDC(NDS)-0833, 2021). A site's number counts its element's sites in the structure's order.", "Spin–orbit coupling is left out, which can move the gradients at and beside Cm. In our tests it moved some heavy elements' by next to nothing, and Bi's in Bi₂Se₃ by over half.", "The gradients are those of the magnetic state, whose order, uneven filling of the orbitals or slight distortion can give a site a gradient or an asymmetry that the structure's symmetry forbids. Where it makes a site's atoms differ, the largest is given. An NQR line leaves out the hyperfine field of that order, which would split it.", "The remaining notes are on the crystal's structure and ground state.", "Nearly all the compounds of Cm from which the hull is built are copies of like elements' compounds, so a missing competing phase is likelier than usual.", "The gap of a halide in r²SCAN+rVV10 is typically 25 to 35% too narrow, by our tests.", "With spin–orbit coupling a gap in r²SCAN+rVV10 is usually too narrow, so it needn't be nearer the real one than the gap without.", "r²SCAN+rVV10 can choose the wrong magnetic order, or give one to a crystal that really has none."], "caution": "Some of these results are doubtful; see the notes after them.", "values": {"sites": {"Cm1": {"Vzz_1e21_V_per_m2": null}, "Cm2": {"Vzz_1e21_V_per_m2": null}, "Br": {"Vzz_1e21_V_per_m2": -7.87, "asymmetry": 0.74, "isotope": "79Br", "quadrupole_coupling_size_MHz": 58.8, "highest_NQR_line_MHz": 32.0}, "Cl1": {"Vzz_1e21_V_per_m2": -4.9, "asymmetry": 0.42, "Vzz_axis": "at 71° to its shortest bond (to Cm)", "isotope": "35Cl", "quadrupole_coupling_size_MHz": 9.68, "highest_NQR_line_MHz": 4.98}, "Cl2": {"Vzz_1e21_V_per_m2": -5.05, "asymmetry": 0.56, "Vzz_axis": "at 72° to its shortest bond (to Cm)", "isotope": "35Cl", "quadrupole_coupling_size_MHz": 9.98, "highest_NQR_line_MHz": 5.24}, "Cl3": {"Vzz_1e21_V_per_m2": -5.37, "asymmetry": 0.44, "Vzz_axis": "at 71° to its shortest bond (to Cm)", "isotope": "35Cl", "quadrupole_coupling_size_MHz": 10.6, "highest_NQR_line_MHz": 5.47}, "Cl4": {"Vzz_1e21_V_per_m2": -5.07, "asymmetry": 0.35, "Vzz_axis": "at 71° to its shortest bond (to Cm)", "isotope": "35Cl", "quadrupole_coupling_size_MHz": 10.0, "highest_NQR_line_MHz": 5.11}, "Cl5": {"Vzz_1e21_V_per_m2": -5.31, "asymmetry": 0.34, "Vzz_axis": "at 72° to its shortest bond (to Cm)", "isotope": "35Cl", "quadrupole_coupling_size_MHz": 10.5, "highest_NQR_line_MHz": 5.35}}}, "structure": {"cell": {"a": 7.325, "b": 4.205, "c": 7.47, "beta": 118.48}, "sites": [["Cm", "1a", 0, 0, 0], ["Cm", "1b", 0.3371, 0.5, 0.6679], ["Br", "1a", 0.3919, 0, 0.4121], ["Cl", "1a", 0.0597, 0, 0.6338], ["Cl", "1a", 0.5797, 0, 0.942], ["Cl", "1b", 0.2744, 0.5, 0.0191], ["Cl", "1b", 0.7642, 0.5, 0.7334], ["Cl", "1b", 0.9728, 0.5, 0.2488]], "relaxed_in": "r²SCAN+rVV10", "starting_structure": "a guess, made by putting other elements into another crystal's structure, with its cell estimated from like compounds, by learned potentials and a fit to DFT's volumes"}, "ground_state": {"method": "r²SCAN+rVV10", "program": "dft", "energy_above_hull_meV_per_atom": 4, "magnetic_order": "antiferromagnetic"}, "notes_on_the_results": {"notes": ["In 10²¹ V/m², Vzz comes out as −13.0 (asymmetry 0.50) at Cm1 and +8.83 (asymmetry 0.89) at Cm2. That isn't given as a value, since the f shell may be partly filled, and this calculation can't be relied on for which of its orbitals are filled.", "By Löwdin's projections, Cl3's p orbital along the axis of Vzz holds 1.86 electrons, and the two across it 1.77 each on average; Cl4's p orbital along the axis of Vzz holds 1.86 electrons, and the two across it 1.77 each on average; Cl5's p orbital along the axis of Vzz holds 1.86 electrons, and the two across it 1.77 each on average. These counts move charge from anions to cations, so they compare only between sites with like neighbours, and to about 0.03 electron. In our tests an imbalance of under 0.2 electron followed the gradient poorly.", "Where the asymmetry is near 1, Vzz's sign and axis say little."]}, "run_times": {"this_property": ["r²SCAN+rVV10 single point with electric field gradients (16 atoms, 120 k-points, spin-polarised): 2.6 min on 16 vCPUs (Intel Xeon).", "r²SCAN+rVV10 single point (16 atoms, 120 k-points, spin-polarised): 11 min on 16 vCPUs (Intel Xeon).", "Together these used 3.6 vCPU-hours."]}}